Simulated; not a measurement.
{"formula": "K2Zn2BiAs", "space_group": "P-6m2", "property": "Bader charges", "method": {"name": "r²SCAN+rVV10, with Bader's analysis of the density", "program": "our DFT code", "known_error": "In our tests on over 100 crystals, our DFT code's and VASP's mean charges of an element differed by 0.01 e in the median, and by about 0.3 e at most, in perchlorates, where our DFT code's match a calculation with all the electrons."}, "notes": ["Sites are numbered by element in the order of the structure's list, and are given only where an element's atoms differ by 0.05 e or more.", "A Bader charge is not an oxidation state: in a salt it's usually smaller, and in an alloy it also counts how the atoms share the space.", "Our own script averages the atoms' charges, and gives any maximum of the density on a bond between two like atoms of a non-metal or metalloid to those atoms.", "Electrons between the atoms, as in an electride, count as an atom's unless the density has a maximum there.", "The values leave out spin–orbit coupling."], "caution": "The crystal's structure or ground state is in some doubt; see the notes after the results.", "structure": {"cell": {"a": 4.445, "c": 10.252}, "sites": [["K", "2g", 0, 0, 0.2376], ["Zn", "1c", "1/3", "2/3", 0], ["Zn", "1f", "2/3", "1/3", 0.5], ["Bi", "1d", "1/3", "2/3", 0.5], ["As", "1e", "2/3", "1/3", 0]], "relaxed_in": "r²SCAN+rVV10", "starting_structure": "a calculated one from the Open Quantum Materials Database"}, "values": {"mean_charges_e": {"K": 0.77, "Zn": 0.23, "Bi": -0.86, "As": -1.14}, "charges_of_unlike_sites_e": {"Zn1": 0.35, "Zn2": 0.12}, "mean_basin_volumes_Å3": {"K": 22.4, "Zn": 22.5, "Bi": 45.7, "As": 39.8}}, "ground_state": {"method": "r²SCAN+rVV10", "program": "our DFT code", "energy_above_hull_meV_per_atom": 53, "magnetic_order": "none"}, "notes_on_the_results": {"notes": ["The remaining notes are on the crystal's structure and ground state.", "The ground state's bands, in r²SCAN+rVV10, touch or overlap only slightly, and that functional can close a real gap."]}, "run_times": {"this_property": ["Our DFT code, r²SCAN+rVV10 single point with Bader charges (6 atoms, 605 k-points): 29 s on 4 vCPUs (Intel Xeon)."]}}